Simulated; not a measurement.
{"formula": "Cu4Au5Ge", "space_group": "P4/mmm", "property": "electric field gradients and quadrupole couplings", "method": {"name": "r²SCAN", "program": "dft", "known_error": "These runs use's own PAW data, which differ from the ground state's."}, "notes": ["The gradients are for atoms at rest. Vzz is the tensor's principal value of largest size. A coupling is the size of eQVzz/h, for the isotope's tabulated quadrupole moment Q (Stone, IAEA, INDC(NDS)-0833, 2021). A site's number counts its element's sites in the structure's order.", "Spin–orbit coupling is left out, which can move the gradients at and beside Au. In our tests it moved some heavy elements' by next to nothing, and Bi's in Bi₂Se₃ by over half."], "caution": "Some of these results are doubtful; see the notes after them.", "structure": {"cell": {"a": 2.904, "c": 18.119}, "sites": [["Cu", "2g", 0, 0, 0.0951], ["Cu", "2g", 0, 0, 0.2851], ["Au", "1c", 0.5, 0.5, 0], ["Au", "2h", 0.5, 0.5, 0.1901], ["Au", "2h", 0.5, 0.5, 0.3805], ["Ge", "1b", 0, 0, 0.5]], "relaxed_in": "r²SCAN", "starting_structure": "a calculated one from the Alexandria database"}, "values": {"sites": {"Cu1": {"Vzz_1e21_V_per_m2": -0.69, "asymmetry": 0.0, "isotope": "63Cu", "quadrupole_coupling_size_MHz": 3.65, "highest_NQR_line_MHz": 1.83}, "Cu2": {"Vzz_1e21_V_per_m2": -0.23, "asymmetry": 0.0, "isotope": "63Cu", "quadrupole_coupling_size_MHz": 1.23, "highest_NQR_line_MHz": 0.616}, "Au1": {"Vzz_1e21_V_per_m2": 5.06, "asymmetry": 0.0, "Vzz_axis": "along c", "isotope": "197Au", "quadrupole_coupling_size_MHz": 66.9, "highest_NQR_line_MHz": 33.5}, "Au2": {"Vzz_1e21_V_per_m2": 6.4, "asymmetry": 0.0, "Vzz_axis": "along c", "isotope": "197Au", "quadrupole_coupling_size_MHz": 84.6, "highest_NQR_line_MHz": 42.3}, "Au3": {"Vzz_1e21_V_per_m2": 5.65, "asymmetry": 0.0, "Vzz_axis": "along c", "isotope": "197Au", "quadrupole_coupling_size_MHz": 74.7, "highest_NQR_line_MHz": 37.3}, "Ge": {"Vzz_1e21_V_per_m2": 3.68, "asymmetry": 0.0, "isotope": "73Ge", "quadrupole_coupling_size_MHz": 17.4, "highest_NQR_line_MHz": 2.91}}}, "ground_state": {"method": "r²SCAN", "program": "dft", "energy_above_hull_meV_per_atom": 63, "magnetic_order": "none"}, "notes_on_the_results": {"notes": ["At Au1, a coarser mesh of k-points changes the gradient by 6%.", "By Löwdin's projections in the DFT code, Au1's d orbitals hold 9.76 electrons, and dxy + dx²−y² − (dxz + dyz)/2 − dz² is −0.01, with z along the axis of Vzz; Au2's d orbitals hold 9.76 electrons, and dxy + dx²−y² − (dxz + dyz)/2 − dz² is −0.01, with z along the axis of Vzz; Au3's d orbitals hold 9.72 electrons, and dxy + dx²−y² − (dxz + dyz)/2 − dz² is +0.01, with z along the axis of Vzz. These counts move charge from anions to cations, so they compare only between sites with like neighbours, and to about 0.03 electron. A positive imbalance makes Vzz more positive, but uneven p orbitals, which aren't counted, often outweigh it.", "The gradient at Au1, Au2 and Au3 is less sure than the known error says. Those of linear gold(I) were 11 to 38% too small, and those of square-planar gold(III) up to 1.9 mm/s off, most of all where the measured one is near zero.", "At Cu1, Cu2 and Ge, a coarser mesh of k-points may change the gradient by up to a quarter, or by 0.04 × 10²¹ V/m² where it is small."]}, "run_times": {"this_property": ["r²SCAN single point with electric field gradients (10 atoms, 2,646 k-points): 78 s on 4 vCPUs (Intel Xeon).", "r²SCAN single point with electric field gradients on a coarser k-mesh as a check (10 atoms, 1,296 k-points): 89 s on 4 vCPUs (Intel Xeon).", "r²SCAN single point (10 atoms, 576 k-points): 46 s on 4 vCPUs (AMD EPYC).", "Together these used 14 vCPU-minutes."]}}